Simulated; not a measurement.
{"formula": "GaAs", "crystal": "GaAs", "space_group": "F-43m", "property": "how much a point defect lowers the lattice thermal conductivity", "of": {"defect": "Ni on Ga's site", "site": "4a (0, 0, 0)", "charge": -1, "unpaired_electrons": 2, "guest's_distance_from_that_site_in_r²SCAN_Å": 0.09, "masses_amu": {"Ni": 58.7, "Ga": 69.7}, "1e20_per_cm3_as_percent_of_the_atoms": 0.23}, "series": ["Defects on Ga's site in GaAs, at a charge of −1, as scatterers of heat", "Ni on Ga's site in GaAs, at each charge, as a scatterer of heat", "Ni on Ga's site in different crystals, at a charge of −1, as a scatterer of heat"], "method": {"programs": "VASP 6.6.1 for the forces, phono3py 4.13 for three-phonon scattering and the Boltzmann equation, FourPhonon 1.3 for four-phonon scattering, and our own scripts for the sum over the three lowest branches, isotope scattering (by Tamura's formula), relaxations, force constants and T-matrix", "steps": ["The defect's spin and starting structure were taken from a separate search of ours in VASP, among several structures. By that search's energies in r²SCAN, set against HSE06's band edges, this is its stable charge for Fermi levels from 0.45 to 1.21 eV above the valence-band top, in a gap of 1.36 eV.", "It was relaxed in r²SCAN in supercells of 64 and 216 sites, and from r²SCAN's structure in HSE06 and in PBEsol in 64, each at that method's own lattice constants, in a uniform background charge, with its spin held. Since one k-point can distort a defect in the small supercell, r²SCAN relaxed it there with 4 symmetric ones, and the force that one alone then leaves was taken out of the other two methods' relaxations. Its distances and stretching constants are given for the large supercell in r²SCAN, and for the small one in the other two. ", "In each of those, force constants were calculated for the guest and its first neighbours, and for any far-moved or spin-bearing atoms and their neighbours, by moves of ±0.02 Å, with symmetry used for equivalent atoms. In r²SCAN's small supercell that was done for the nearest 17 atoms, out to about the second neighbours, and every method takes the outer ones' part from there. HSE06 and PBEsol take the change from the small supercell to the large one from r²SCAN. Further out, to about 11 Å, the change in the force constants comes from the defect's strain and the pure crystal's third-order constants.", "Each phonon's rate of scattering is the T-matrix's, which holds to all orders for one defect in an endless crystal (after Mingo and others, 2010). It's averaged over the defect's orientations, multiplied by the concentration, and added to the phonon's other rates. A rate that is given for a frequency is a weighted mean over the phonons within about 12% of it, each scaled to it as the fourth power (or within about 20% and as the square, for the pure crystal's). So near a sharp resonance it can be far from the rate at that very frequency. Mass and bonds interfere, so their separate parts don't add up to the whole. A resonance here is a frequency at which one scattering channel's phase shift rises through an odd multiple of π/2, where that channel scatters as strongly as it can. It may be sharp or very broad, and is counted only if the shift goes on by at least 0.1π before it falls back. The shifts are found with the crystal's spectrum smoothed over about 0.2% of its highest frequency, so a resonance that needs a sharper feature of that spectrum, such as a flat band's edge, isn't counted. In 200 tests on coarser grids of frequencies and wavevectors, 96% gave the same result within 3%. In the others the lowest resonance moved by up to 60%, or was found on only one grid.", "The pure crystal was relaxed in each method, at 0 K and with no thermal expansion. HSE06's was relaxed in r²SCAN with the hybrid's change in the forces and stress added, as found in a supercell of 64 atoms.", "Its harmonic force constants come from moving each atom by ±0.02 Å, in r²SCAN in a supercell of 216 atoms. HSE06's and PBEsol's are those, plus the method's own difference from r²SCAN in 64 atoms. Each supercell has one k-point, away from Γ, and a cutoff of 420 eV. The host's Ga has its d shell in the PAW core. The dipoles' long-range part has VASP's Born charges in PBEsol, and the electronic permittivity in r²SCAN from our DFT code. It's multiplied by 1.01 in HSE06 and 0.88 in PBEsol, as fitted to their distant force constants.", "Its third- and fourth-order constants were fitted to the forces in small, randomly shaken supercells, in r²SCAN and in PBEsol. HSE06 has no fit of its own. It takes r²SCAN's, with the third order multiplied by 1.03, the ratio of the two methods' cubic forces in one shaken supercell.", "The conductivity is the lattice's alone, with three-phonon, four-phonon and natural isotope scattering, and is a mean over directions unless one is named. Relaxation times were summed over a mesh of 29,791 wavevectors, except in the three lowest branches, which our own script summed over 6,000 distinct ones that crowd towards Γ. There the three- and four-phonon rates are interpolated, with the three-phonon ones near Γ calculated on meshes two and four times as fine. For longer waves than were calculated, both are taken to fall as the square of the frequency. What the full solution of the Boltzmann equation adds to the relaxation times' result was taken from a mesh of 9,261 wavevectors, and the tunnelling between branches was added."], "known_error": "This method missed our pass mark against measurements at 300 K. For 11 impurities that give few free carriers, r²SCAN's added thermal resistivity is typically off by a factor of 1.6, either way, where the mark was 1.5. The worst three are off by 2.5 to 3, and the conductivity itself typically by 22%. Of 21 pairs of their samples that differ clearly, 15 are in the right order. A twelfth impurity gave no result. It's much worse for dopants that give free carriers. For five in Si, 3C-SiC and GaN, the measured added resistivity is typically four times r²SCAN's, and can be far more, probably because the carriers' own scattering is left out. So these values aren't those of a crystal with that many free carriers. The change in the force constants is cut off beyond the nearest atoms, in every method alike. Against r²SCAN's own forces for a frozen sound wave, on ten dopants, that put the bonds' part of the scattering off by about 10% in the middle of the acoustic band, and by a typical factor of 1.5 (2.7 at worst) at the lowest frequencies tested, either way. Against published calculations of 12 defects, r²SCAN's added resistivity is within 40% for nine. For three shallow dopants it's about two to four times smaller than theirs, which we haven't explained."}, "results": {"r²SCAN": {"mean_conductivity_at_300_K_without_free_carriers_W_per_m_K": {"pure": 43.2, "1e17 per cm³": 43.0, "1e18 per cm³": 41.6, "1e19 per cm³": 35.4, "1e20 per cm³": 22.3, "1e21 per cm³": 9.06}, "defects_per_cm3_that_lower_it_by": {"a tenth": 3.8e+18, "half": 1.1e+20}, "with_1e20_defects_per_cm3": {"fall_at_300_K_percent": 48, "added_thermal_resistivity_at_300_K_m_K_per_kW": 22, "conductivity_at_300_K_with_part_of_the_scattering_W_per_m_K": {"the change of mass alone": 42.6, "the change of the bonds alone": 22.3}, "other_conductivities_W_per_m_K": {"at 200 K": {"pure": 70.5, "with_defects": 30.6}, "at 400 K": {"pure": 30.7, "with_defects": 17.6}, "at 600 K": {"pure": 19.0, "with_defects": 12.4}, "with boundaries that limit free paths to 20 nm, at 300 K": {"pure": 7.19, "with_defects": 5.84}, "with boundaries that limit free paths to 100 nm, at 300 K": {"pure": 16.6, "with_defects": 10.9}, "with boundaries that limit free paths to 1000 nm, at 300 K": {"pure": 31.2, "with_defects": 16.1}}, "below_which_half_of_the_heat_is_carried_by_relaxation_times_at_300_K": {"frequency_THz": {"pure": 1.8}, "free_path_nm": {"pure": 190}}, "mean_scattering_rates_of_phonons_at_300_K_per_ns": {"0.5 THz": {"by_the_defects": 0.26, "by_their_mass_alone": 0.00028, "by_their_bonds_alone": 0.26, "in_the_pure_crystal": 2.2}, "1 THz": {"by_the_defects": 11, "by_their_mass_alone": 0.0053, "by_their_bonds_alone": 11, "in_the_pure_crystal": 4.8}, "1.5 THz": {"by_the_defects": 160, "by_their_mass_alone": 0.041, "by_their_bonds_alone": 170, "in_the_pure_crystal": 9.0}, "2 THz": {"by_the_defects": 44, "by_their_mass_alone": 0.31, "by_their_bonds_alone": 43, "in_the_pure_crystal": 30}, "3 THz": {"by_the_defects": 32, "by_their_mass_alone": 1.3, "by_their_bonds_alone": 30, "in_the_pure_crystal": 49}, "4 THz": {"by_the_defects": 7.3, "by_their_mass_alone": 0.2, "by_their_bonds_alone": 7.6, "in_the_pure_crystal": 85}}}, "lowest_resonance": {"frequency_THz": 1.5}, "the_guest's_neighbours": [{"to": "4 As", "distance_Å": 2.36, "stretching_constant_eV_per_Å2": 5.4}], "Ga's_neighbours_in_the_pure_crystal": [{"to": "4 As", "distance_Å": 2.46, "stretching_constant_eV_per_Å2": 5.9}], "principal_stiffnesses_against_moving_that_atom_alone_eV_per_Å2": {"Ni": [7.5, 7.5, 9.9], "Ga in the pure crystal": [9.6, 9.6, 9.6]}}, "HSE06": {"no_result": "In r²SCAN, its distortion in the large supercell is much like that in the small one, but turned or mirrored. So the force constants that HSE06 takes from r²SCAN don't fit its own, and no values are given."}, "PBEsol": {"no_result": "In r²SCAN, its distortion in the large supercell is much like that in the small one, but turned or mirrored. So the force constants that PBEsol takes from r²SCAN don't fit its own, and no values are given."}}, "agreement": "Fewer than two methods gave a result, so there's nothing to compare.", "structure": {"host": {"cell_in_Å": {"r²SCAN": {"a": 5.672}, "HSE06": {"a": 5.667}, "PBEsol": {"a": 5.683}}, "sites_in_r²SCAN": [["Ga", "4a", 0.0, 0.0, 0.0], ["As", "4c", 0.25, 0.25, 0.25]], "starting_structure": "a measured one from the Crystallography Open Database"}, "the_guest's_place_in_r²SCAN_as_fractions_of_the_cell": [0.991, 0.991, 0.009], "nearby_atoms_in_r²SCAN_in_Å_from_the_guest_with_x_along_a_and_y_in_the_plane_of_a_and_b": [["Ni", 0.0, 0.0, 0.0], ["As", -1.36, -1.36, 1.36], ["As", 1.41, 1.41, 1.25], ["As", -1.25, 1.41, -1.41], ["As", 1.41, -1.25, -1.41], ["Ga", -2.78, -2.78, -0.01], ["Ga", 0.01, -2.78, 2.78], ["Ga", -2.78, 0.01, 2.78], ["Ga", -2.73, 0.08, -2.84], ["Ga", 2.84, 0.08, 2.73], ["Ga", 2.84, -2.73, -0.08], ["Ga", 0.08, -2.73, -2.84], ["Ga", -2.73, 2.84, -0.08], ["Ga", 0.08, 2.84, 2.73], ["Ga", 2.87, 2.87, -0.04], ["Ga", 0.04, 2.87, -2.87], ["Ga", 2.87, 0.04, -2.87]]}, "notes": {"on all the methods": ["These values are for this defect alone, spread at random, with no clusters or precipitates. The higher concentrations may be far more than the crystal can dissolve.", "A charged defect comes with free carriers or with other defects that balance its charge, and their own scattering is left out, as is any heat that carriers conduct. For a shallow dopant, the free carriers can scatter more than the dopant does.", "The charge's pull on the ions is included only within the supercell. In 16 tests in r²SCAN, carrying it on to 11 Å by Coulomb's law typically raised the added resistivity by about 10% (from −4 to +21%), so it's probably a little low here, unless other charges screen that pull. The rates at the lowest frequencies typically rose by half, and at most nearly threefold, while some others fell. In 56 more tests it moved the lowest resonance by over 10% in about a tenth, and at most by a factor of two.", "Scattering by the defect's spin, or by its hopping between equivalent distortions, is left out.", "In r²SCAN the defect has less symmetry in the small supercell than in the large one. So where HSE06 and PBEsol split neighbours or stiffnesses that are alike in r²SCAN, that's probably their small supercell's doing.", "Spin–orbit coupling is left out.", "In r²SCAN, the added resistivity at 1e20 per cm³ changes by 1% without the finest mesh of wavevectors, by relaxation times, and by 6.9% if the second neighbours' own force constants come from the strain alone.", "In the small supercell, one k-point leaves a force of up to 0.49 eV/Å in r²SCAN on the structure that was relaxed with several. So the defect feels its periodic images strongly there, and the other methods' differences from r²SCAN are less sure.", "The pure crystal's own force constants and scattering rates were calculated once beforehand, in 113 core-hours, which the runs below leave out.", "VASP prints its BRMIX warning once in a charged cell's first, rough run, since that starts from neutral atoms' density. That one is harmless."]}, "run_times": ["r²SCAN relaxation in VASP, 5 runs (64 to 216 atoms): 895 to 6,588 s each on 32 vCPUs (AMD EPYC, Intel Xeon).", "r²SCAN relaxation in VASP (64 atoms): 515 s on 16 vCPUs (AMD EPYC).", "r²SCAN force constants in VASP, 3 runs (64 atoms): 662 to 2,957 s each on 16 vCPUs (AMD EPYC).", "the change in the force constants, and the supercell's stability, 4 runs: 1 to 4 s each on 4 vCPUs (AMD EPYC, Intel Xeon).", "r²SCAN force constants in VASP, 3 runs (216 atoms): 3,318 to 4,146 s each on 32 vCPUs (AMD EPYC, Intel Xeon).", "the T-matrix, and the Boltzmann equation in phono3py, 2 runs: 299 to 336 s each on 16 vCPUs (Intel Xeon).", "the scattering's phase shifts, for any resonances, 2 runs: 88 to 134 s each on 16 vCPUs (AMD EPYC, Intel Xeon).", "HSE06 relaxation in VASP, 3 runs (64 atoms): 1,798 to 6,135 s each on 16 vCPUs (AMD EPYC).", "HSE06 single point, with the orbitals' phases, in VASP (64 atoms): 2,393 s on 16 vCPUs (Intel Xeon).", "HSE06 force constants in VASP, 4 runs (64 atoms): 7,045 to 8,463 s each on 16 vCPUs (AMD EPYC, Intel Xeon).", "the T-matrix, and the Boltzmann equation in phono3py, with no result: 26 s on 16 vCPUs (Intel Xeon).", "PBEsol relaxation in VASP (64 atoms): 300 s on 16 vCPUs (Intel Xeon).", "PBEsol force constants in VASP (64 atoms): 800 s on 16 vCPUs (Intel Xeon)."]}